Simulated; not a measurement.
{"formula": "Ni2MnSb", "space_group": "Fm-3m", "property": "surface energy and work function", "of": {"face": "(1 0 0)", "terminations": ["2 Ni, with MnSb at 1.51 Å beneath it as cut", "MnSb, with 2 Ni at 1.51 Å beneath it as cut"]}, "method": {"name": "r²SCAN on a slab", "program": "dft", "known_error": "In our r²SCAN tests on four faces of Fe and Ni, work functions were 0.25 to 1.0 eV too low, and Fe's mean surface energy matched measurement; other magnets' are untested."}, "notes": ["The slab was started in the crystal's magnetic order, and no other was tried at the face.", "The surface stress is rough: in our test on one face of a metal, it went from 0.8 to 1.9 N/m with the mesh and the thickness.", "The moments are sizes, for each element's outermost atoms, however deep those lie. Each is within a sphere whose radius is about 0.4 of its atom's shortest bond, so a change in that bond at the face changes the value by that alone.", "The cut breaks 22.0 Ni–Mn (2.61 Å), 22.0 Ni–Sb (2.61 Å), 11.0 Mn–Sb (3.01 Å) and 11.0 Ni–Ni (3.01 Å) bonds per nm², for the two new faces together.", "The slab's two sides differ, so its energy and stress are their means, and any pair of numbers is in the order of the terminations.", "The slab is bare and stoichiometric. A learned potential (PET-OMat) chose its cut and starting positions, from which r²SCAN relaxed it, with its middle held. A reconstruction may have been missed, and no other thickness was tried.", "The values leave out spin–orbit coupling.", "The remaining notes are on the crystal's structure and ground state.", "r²SCAN can give a metal moments that are too large, or that the real one lacks, and can choose the wrong order."], "structure": {"cell": {"a": 6.029}, "sites": [["Ni", "8c", 0.25, 0.25, 0.25], ["Mn", "4a", 0, 0, 0], ["Sb", "4b", 0.5, 0.5, 0.5]], "relaxed_in": "r²SCAN", "starting_structure": "a measured one from the Crystallography Open Database", "slab": {"atoms": 16, "thickness_A": 12.1, "surface_cell": {"a": 4.26, "b": 4.26, "gamma": 90.0}}}, "values": {"mean_surface_energy_J_per_m2": 1.41, "work_function_eV": [4.47, 3.88], "mean_tensile_surface_stress_averaged_over_directions_N_per_m": 1.7, "outer_atoms_move_out_from_slab_middle_A": [{"Ni": -0.18}, {"Sb": 0.07, "Mn": -0.05}], "moment_within_spheres_of_topmost_atoms_μB": [{"Mn": 3.77}, {"Mn": 4.12}], "their_moment_within_spheres_in_the_crystal_μB": [{"Mn": 3.86}, {"Mn": 3.86}]}, "ground_state": {"method": "r²SCAN", "program": "dft", "energy_above_hull_meV_per_atom": 109, "magnetic_order": "ferromagnetic"}, "notes_on_the_results": {"notes": ["Another cut of this face gives 1.42 J/m².", "Another cut of this face gives 1.46 J/m²."]}, "run_times": {"this_property": ["The learned potential PET-OMat, first guess at the structure, which DFT may not use (4 atoms): 7 s on 4 vCPUs (Intel Xeon).", "The learned potential PET-OMat, screening and relaxations of candidate slabs, 3 runs (at most 96 atoms): from 24 s (1 face) to 72 s (8 faces) on 16 vCPUs, summing to 2.3 min.", "r²SCAN relaxation in a fixed cell (20 atoms, 54 k-points, spin-polarised, cell with vacuum, 4 steps): 3.8 min on 4 vCPUs (Intel Xeon Platinum 8259CL).", "r²SCAN single point, 3 runs (spin-polarised): from 84 s (4 atoms, 3,627 k-points) to 2.7 min (20 atoms, 117 k-points, cell with vacuum) on 4 vCPUs, summing to 6.5 min.", "r²SCAN relaxation in a fixed cell, 5 runs (spin-polarised, cell with vacuum): from 26 s (12 atoms, 81 k-points, 5 steps) to 2.1 min (32 atoms, 45 k-points, 4 steps) on 16 vCPUs (AMD EPYC), summing to 5.4 min.", "r²SCAN single point, 6 runs (spin-polarised): from 18 s (12 atoms, 169 k-points, cell with vacuum) to 98 s (32 atoms, 91 k-points, cell with vacuum) on 16 vCPUs (AMD EPYC), summing to 6.2 min.", "r²SCAN single point, 2 runs (4 atoms, spin-polarised): 30 s (3,211 k-points) and 38 s (3,718 k-points) on 4 vCPUs (AMD EPYC).", "Together these used 4.5 vCPU-hours.", "These runs were for 6 cuts of its faces together."]}}